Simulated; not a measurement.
{"layers_of": "N", "formula": "N", "series": "Only the coverage changes.", "face": "tetragonal WSi₂(112)", "about": "Part of a network of reactions for the thermal atomic layer deposition of WSi2 on itself. The slab was cut from the crystal at rev-vdW-DF2's lattice (a = 3.226, c = 7.858 Å), and is 8.4 Å thick, with its lowest 57% of atoms held and Si outermost. In rev-vdW-DF2 it had the lowest surface energy of 19 endings of 9 low-index faces that aren't polar, each in its smallest cell, at chemical potentials midway between those of the film's equilibria with its two neighbouring solids. In rev-vdW-DF2's tests of this slab with Cl, CO and an adatom, a finer k-mesh than the energies' moved an energy of adsorption by up to 0.005 eV (0.3%), a wider cell (where the site was the same) by 0.04 eV (2.4%), and more held layers by 0.09 eV (5.5%), where the percentages are of those energies' mean size. Its outer atoms shift off their symmetric places, in patterns that lie within 0.02 eV a cell of one another. The film is taken to be this form of the crystal, though it may grow in another, or be amorphous.", "method": "Plane-wave PAW DFT in our DFT code. rev-vdW-DF2 made the structures and vibrations, from starts that learned potentials proposed, and r²SCAN+rVV10, optB88-vdW and RPBE are single points on those structures. optB88-vdW is close kin to rev-vdW-DF2, so their agreement shows little. RPBE has no dispersion, so it binds large fragments too weakly, to the slab and to each other. A star marks what is adsorbed. Energies are electronic, with no zero-point energy unless they say so. PET-MAD ran with D3 dispersion. The slab is W24Si60, with its lowest 48 atoms held, in a cell of 1.24 nm² by 22.5 Å, with a dipole correction. Its k-mesh is 2×2 shifted for structures and 3×3 for energies, which are extrapolated from a Gaussian smearing of 0.2 eV. Each energy had a search for lower electronic states. rev-vdW-DF2's also tested for a magnet, and the other methods have spin only where it found one. Each layer is the lowest that was found with every copy whole and touching the slab, and with no atom of the slab over about 1.8 Å from its site. It has to repeat with the cell, so an order that doesn't fit is missed. Copies may not come within bonding distance, of about 1.25 single bonds, except by metal, Si or B atoms, or as bare P. Nothing here tests a layer against breaking up, or against a compound of the film.", "known_errors": ["Against 9 binding energies of H, O and small molecules on Ru, Rh and Ir, derived from measurements, the mean absolute error was 0.33 eV (29% of the mean size) in rev-vdW-DF2, 0.49 (43%) in r²SCAN+rVV10, 0.33 (29%) in optB88-vdW and 0.29 (25%) in RPBE. In rev-vdW-DF2, all of them were too strong. RPBE's error is mostly that of NH₃ and two alkanes, which it binds too weakly or not at all. In rev-vdW-DF2, 7 differences between them of over 0.2 eV (0.61 on average) were 25% off, and 100% had the right sign. So rev-vdW-DF2 missed our pass mark (0.2 eV and 25%, with differences under 50% off and 85% right in sign). Trends between faces are barely tested. No measured case had a halogen, a precursor or a large ligand, or was on Mo or a compound.", "Against the 7 densest layers seen in vacuum on Ru and Rh, the mean absolute error was 0.10 of a layer (17% of the mean size) in rev-vdW-DF2, 0.14 (23%) in r²SCAN+rVV10, 0.10 (17%) in optB88-vdW and 0.08 (14%) in RPBE. Ours end where one more molecule binds by under 30 kT, partly at assumed temperatures, and Cl's and Br's were 56% and 31% too dense in rev-vdW-DF2, though slow sticking may limit the measured ones. Against 2 measured falls of binding with coverage on Ru, the mean absolute error was 0.18 eV (41% of the mean size) in rev-vdW-DF2, 0.15 (34%) in r²SCAN+rVV10, 0.18 (40%) in optB88-vdW and 0.07 (16%) in RPBE. So rev-vdW-DF2 met our pass mark (20% in the layers, and 0.2 eV and 50% in the falls). No measured case was of a large ligand, or on Mo or a compound.", "For 42 random fragments and faces, a search twice as long from another seed differed by 0.010 eV a copy on average over 216 counts (4% of their mean change with coverage), and 0.24 at worst, where no atom of the slab had moved by over 0.8 Å. Where one had, it was 0.037 eV a copy on average over 69 counts (11% of their mean change with coverage), and 0.23 at worst.", "In 54 random cases with no spin in the narrower cells, VASP's r²SCAN+rVV10 gave the changes in a copy's mean energy with coverage within 0.011 eV of this program's on average (2.4% of their mean size), and 0.05 eV at worst."], "search": "At each count the learned potential PET-MAD began 64 to 112 relaxations, of ordered and random arrangements and of changes to the lowest. Another learned potential also ranked the lowest, with short anneals. DFT relaxed up to 4 of each count, and a lower one may exist.", "reaction": "½ N2(g) → N*", "how_to_read": "A further copy's energy is the mean for those added since the row before. Structures have z from the clean slab's highest atom. Only the last listed copy vibrates, with everything else still, and it needn't be a typical one.", "clean_face_in_rev-vdW-DF2": {"sides_Å": [[12.88, 0.0], [-3.26, 9.66]], "repeats_of_its_smallest_cell": 6, "work_function_eV": 4.63, "highest_atoms_Å": "Si 4.67 4.68 -1.62; Si 7.90 1.46 -1.62; Si 11.11 4.68 -1.62; Si 1.46 1.46 -1.62; Si 1.44 7.89 -1.62; Si 7.88 7.90 -1.62; W 7.12 3.92 -1.21; W 10.36 0.70 -1.21; W 0.68 3.92 -1.21; W 3.92 0.70 -1.21; W 3.89 7.14 -1.21; W 10.33 7.14 -1.21; Si 6.29 6.27 -0.50; Si 9.53 3.05 -0.50; Si -0.15 6.27 -0.50; Si 3.09 3.05 -0.50; Si 3.06 9.49 -0.50; Si 9.50 9.49 -0.50; Si 5.70 2.22 0.00; Si 5.67 8.66 0.00; Si 12.14 2.22 0.00; Si -0.76 8.66 0.00; Si 2.47 5.44 0.00; Si 8.91 5.44 0.00"}, "layers": [{"copies": 1, "per_nm²": 0.8, "each_further_copy_eV": {"rev-vdW-DF2": -0.97, "r²SCAN+rVV10": -1.04, "optB88-vdW": -1.01, "RPBE": -0.54, "range": "0.50 eV, 56% of their mean size (0.07 eV without RPBE)", "signs": "agree"}, "in_rev-vdW-DF2": {"copies_by_their_bonds": {"N to 2 Si and 1 W": 1}, "bonds_to_the_slab_Å": {"N–Si": "1.73 to 1.75", "N–W": "2.16"}, "mean_bader_charge_e": -1.97, "work_function_eV": 4.65, "largest_move_of_a_slab_atom_Å": 0.42, "the_last_copy's_wavenumbers_cm-1": "380 501 735", "structure_Å": "N 3.98 8.60 0.41"}}, {"copies": 3, "per_nm²": 2.4, "each_further_copy_eV": {"rev-vdW-DF2": -1.11, "r²SCAN+rVV10": -1.22, "optB88-vdW": -1.14, "RPBE": -0.67, "range": "0.55 eV, 53% of their mean size (0.11 eV without RPBE)", "signs": "agree"}, "mean_of_all_copies_eV": {"rev-vdW-DF2": -1.06, "r²SCAN+rVV10": -1.16, "optB88-vdW": -1.1, "RPBE": -0.63}, "in_rev-vdW-DF2": {"copies_by_their_bonds": {"N to 2 Si and 1 W": 3}, "bonds_to_the_slab_Å": {"N–Si": "1.72 to 1.75", "N–W": "2.16 to 2.22"}, "to_the_nearest_other_copy_Å": "4.56 to 5.22", "mean_bader_charge_e": -1.99, "work_function_eV": 4.68, "largest_move_of_a_slab_atom_Å": 0.45, "the_last_copy's_wavenumbers_cm-1": "360 514 756", "structure_Å": "N 8.58 4.00 0.41; N 3.98 8.61 0.41; N -1.05 7.21 0.45"}}, {"copies": 6, "per_nm²": 4.8, "mean_of_all_copies_eV": {"rev-vdW-DF2": -0.95, "r²SCAN+rVV10": -1.04, "optB88-vdW": -0.99, "RPBE": -0.49}, "in_rev-vdW-DF2": {"copies_by_their_bonds": {"N to 2 Si and 1 W": 5, "N to 3 Si": 1}, "bonds_to_the_slab_Å": {"N–Si": "1.69 to 1.87", "N–W": "2.19 to 2.25"}, "to_the_nearest_other_copy_Å": "2.93 to 3.11", "mean_bader_charge_e": -2.04, "work_function_eV": 4.98, "largest_move_of_a_slab_atom_Å": 1.05, "the_last_copy_is_bonded": "N to 2 Si and 1 W", "the_last_copy's_wavenumbers_cm-1": "368 520 826", "structure_Å": "N 0.87 5.30 0.49; N 6.87 7.06 0.67; N 8.41 4.58 0.42; N 4.15 8.55 0.48; N 10.35 2.22 0.43; N -1.16 7.41 0.50"}}, {"copies": 9, "per_nm²": 7.2, "mean_of_all_copies_eV": {"rev-vdW-DF2": -0.9, "r²SCAN+rVV10": -0.98, "optB88-vdW": -0.96, "RPBE": -0.42}, "in_rev-vdW-DF2": {"copies_by_their_bonds": {"N to 2 Si and 1 W": 7, "N to 3 Si": 2}, "bonds_to_the_slab_Å": {"N–Si": "1.67 to 1.85", "N–W": "2.18 to 2.26"}, "to_the_nearest_other_copy_Å": "2.47 to 3.05", "mean_bader_charge_e": -2.05, "work_function_eV": 4.98, "largest_move_of_a_slab_atom_Å": 1.17, "the_last_copy_is_bonded": "N to 2 Si and 1 W", "the_last_copy's_wavenumbers_cm-1": "353 488 765", "structure_Å": "N 3.76 3.71 0.70; N 6.87 7.09 0.71; N 1.31 5.21 0.50; N 8.37 4.72 0.32; N 5.31 1.11 0.47; N -1.01 7.11 0.41; N 11.97 0.63 0.43; N 10.22 2.37 0.37; N 4.17 8.58 0.48"}}, {"copies": 12, "per_nm²": 9.6, "mean_of_all_copies_eV": {"rev-vdW-DF2": -0.8, "r²SCAN+rVV10": -0.91, "optB88-vdW": -0.87, "RPBE": -0.32}, "in_rev-vdW-DF2": {"copies_by_their_bonds": {"N to 2 Si and 1 W": 8, "N to 3 Si": 2, "N to 3 Si and 1 W": 2}, "bonds_to_the_slab_Å": {"N–Si": "1.66 to 1.96", "N–W": "2.13 to 2.47"}, "to_the_nearest_other_copy_Å": "2.48 to 2.96", "mean_bader_charge_e": -2.08, "work_function_eV": 4.88, "largest_move_of_a_slab_atom_Å": 1.19, "the_last_copy_is_bonded": "N to 2 Si and 1 W", "the_last_copy's_wavenumbers_cm-1": "411 438 817", "structure_Å": "N 3.58 3.32 0.88; N 6.82 7.08 0.71; N 1.39 5.24 0.51; N 1.25 8.51 -0.19; N 8.34 4.73 0.28; N 5.24 1.11 0.54; N -1.01 6.96 0.57; N 12.02 0.64 0.36; N 2.11 0.45 0.49; N 10.23 2.39 0.39; N 4.23 6.04 0.84; N 4.19 8.58 0.42"}}, {"copies": 15, "per_nm²": 12.1, "mean_of_all_copies_eV": {"rev-vdW-DF2": -0.7, "r²SCAN+rVV10": -0.82, "optB88-vdW": -0.77, "RPBE": -0.21}, "in_rev-vdW-DF2": {"copies_by_their_bonds": {"N to 2 Si and 1 W": 11, "N to 3 Si": 2, "N to 3 Si and 1 W": 2}, "bonds_to_the_slab_Å": {"N–Si": "1.64 to 1.90", "N–W": "1.97 to 2.42"}, "to_the_nearest_other_copy_Å": "2.52 to 2.93", "copies_under_a_slab_atom": 2, "mean_bader_charge_e": -2.08, "work_function_eV": 5.11, "largest_move_of_a_slab_atom_Å": 1.42, "the_last_copy_is_bonded": "N to 2 Si and 1 W", "the_last_copy's_wavenumbers_cm-1": "325 521 910", "structure_Å": "N 4.55 1.53 0.89; N 6.84 -0.27 1.20; N 5.19 4.02 -0.27; N 10.09 3.25 1.13; N 0.54 8.39 0.44; N 2.44 3.75 0.35; N 5.44 7.18 0.51; N 10.43 5.45 -0.37; N 2.24 1.04 -0.21; N 11.50 0.89 0.71; N 8.25 7.55 -0.24; N -2.50 8.46 0.74; N 0.65 5.55 0.33; N 7.32 2.46 0.74; N 7.69 5.14 0.89"}}, {"copies": 16, "per_nm²": 12.9, "mean_of_all_copies_eV": {"rev-vdW-DF2": -0.65, "r²SCAN+rVV10": -0.77, "optB88-vdW": -0.72, "RPBE": -0.16}, "in_rev-vdW-DF2": {"copies_by_their_bonds": {"N to 2 Si and 1 W": 11, "N to 3 Si and 1 W": 2, "N to 3 Si": 2, "N to 1 Si and 1 W": 1}, "bonds_to_the_slab_Å": {"N–Si": "1.64 to 1.86", "N–W": "1.79 to 2.43"}, "to_the_nearest_other_copy_Å": "2.47 to 2.88", "copies_under_a_slab_atom": 3, "mean_bader_charge_e": -2.05, "work_function_eV": 5.08, "largest_move_of_a_slab_atom_Å": 1.58, "the_last_copy_is_bonded": "N to 3 Si", "the_last_copy's_wavenumbers_cm-1": "454 594 759", "structure_Å": "N 4.33 1.64 0.97; N 5.13 7.22 0.61; N 0.43 8.43 0.43; N 7.48 8.21 -0.25; N 9.73 3.28 1.31; N 0.75 5.63 0.32; N 11.18 0.70 1.23; N 5.16 4.12 -0.31; N 2.03 0.92 -0.20; N 2.47 3.86 0.28; N 7.63 5.46 0.59; N -2.73 8.26 0.78; N -0.40 3.02 0.26; N 10.54 5.38 -0.23; N 7.08 2.52 0.73; N 3.35 9.45 1.32"}}], "denser_layers": "With 17 copies PET-MAD's relaxations left no such layer: two copies came within bonding distance (22 starts); one of the slab's atoms left its site (10 starts). DFT didn't try that count. So the last row is where the search ended, and a real layer may saturate before or after it.", "whether_the_methods_agree_on_further_copies": {"margin_eV": 0.05, "on_each_member's_sign": {"agree": 2, "disagree": 0}, "on_each_pair's_order": {"agree": 1, "disagree": 0}}, "doubts": ["Some of these results are doubtful; see the notes after them."], "notes_on_the_results": {"doubts": ["With 6, 9, 12, 15, 16 in the cell, atoms of the slab move by up to 1.6 Å, which the listed structures don't show. So those energies include a lifting of atoms or a rebuilding of the face, which wasn't searched for itself. They can lie several eV a cell above the lowest, so no further copy's energy is listed between such a row and the next."]}, "run_times": ["a search for a fragment's layers with the learned potential PET-MAD (102 atoms): 2,433 s on 16 vCPUs (AMD EPYC).", "anneals by molecular dynamics, and relaxations with a learned potential, and not DFT, 7 runs (85 to 100 atoms): 105 to 136 s each on one shared H100.", "relaxations with a learned potential, and not DFT, 7 runs (85 to 100 atoms): 1 to 2 s each on one shared H100.", "rev-vdW-DF2 relaxation of a slab in our DFT code, 26 runs (84 to 100 atoms): 26 to 163 s each on 16 vCPUs (AMD EPYC, Intel Xeon).", "rev-vdW-DF2 single point on a slab in our DFT code, with a search for lower electronic states, 9 runs (84 to 100 atoms): 18 to 784 s each on 16 vCPUs (AMD EPYC, Intel Xeon).", "r²SCAN+rVV10 single point on a slab in our DFT code, with a search for lower electronic states, 8 runs (84 to 100 atoms): 68 to 233 s each on 16 vCPUs (AMD EPYC, Intel Xeon).", "optB88-vdW single point on a slab in our DFT code, with a search for lower electronic states, 8 runs (84 to 100 atoms): 23 to 68 s each on 16 vCPUs (AMD EPYC, Intel Xeon).", "RPBE single point on a slab in our DFT code, with a search for lower electronic states, 8 runs (84 to 100 atoms): 18 to 46 s each on 16 vCPUs (AMD EPYC, Intel Xeon).", "rev-vdW-DF2 force constants of an adsorbate by finite differences in our DFT code, 7 runs (85 to 100 atoms): 60 to 122 s each on 16 vCPUs (AMD EPYC, Intel Xeon)."]}